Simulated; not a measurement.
{"formula": "Sr2Ca3Bi2Cu4O12", "space_group": "I4/mmm", "property": "band gap", "method": {"name": "HSE06, without phonons or spin–orbit coupling", "program": "dft", "known_error": "In our tests HSE06 left no gap in two magnets that are measured to have one of about 1 eV or more."}, "notes": ["The calculation keeps the crystal's symmetry, so it could miss a gap that needs orbitals or charges to order, or atoms to pair.", "The remaining notes are on the crystal's structure and ground state.", "r²SCAN binds monovalent Cu in oxides too weakly against divalent Cu and the metal, by about 0.1 eV for each Cu atom in our test against measurement. So it makes Cu₂O unstable against CuO and Cu, though the real one is stable.", "Without a U, r²SCAN can turn an insulating oxide or halide with moments into a metal.", "r²SCAN can give a metal moments that are too large, or that the real one lacks, and can choose the wrong order."], "structure": {"cell": {"a": 3.767, "c": 43.773}, "sites": [["Sr", "4e", 0, 0, 0.1498], ["Ca", "2a", 0, 0, 0], ["Ca", "4e", 0, 0, 0.0732], ["Bi", "4e", 0, 0, 0.2862], ["Cu", "4e", 0, 0, 0.3919], ["Cu", "4e", 0, 0, 0.4635], ["O", "4e", 0, 0, 0.2122], ["O", "4e", 0, 0, 0.3325], ["O", "8g", 0, 0.5, 0.0363], ["O", "8g", 0, 0.5, 0.1087]], "relaxed_in": "r²SCAN", "starting_structure": "a calculated one from the Materials Project"}, "values": {"band_gap_eV": 0.0, "sizes_of_the_largest_moments_within_atomic_spheres_μB": {"Cu": 0.62}}, "ground_state": {"method": "r²SCAN", "program": "dft", "energy_above_hull_meV_per_atom": 71, "band_gap_eV": 0.0, "band_gap_with_spin_orbit_eV": 0.0, "magnetic_order": "antiferromagnetic"}, "run_times": {"this_property": ["HSE06 single point with band energies, 2 runs (46 atoms, 20 k-points, bands at 5 k-points, spin-polarised): 2.1 to 2.2 min each on 32 vCPUs (AMD EPYC).", "PBEsol+U single point, 2 runs (46 atoms, 9 k-points, spin-polarised): 22 to 24 s each on 4 vCPUs.", "PBEsol+U search for the lowest filling of the orbitals (46 atoms, 9 k-points, spin-polarised, light settings): 3.1 min on 16 vCPUs (AMD EPYC).", "Together these used 3.2 vCPU-hours."]}}